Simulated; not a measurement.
{"formula": "RbMnSe2", "space_group": "I-4m2", "property": "plasma frequency and Fermi velocity", "method": {"name": "r²SCAN+rVV10", "program": "The DFT code and BoltzTraP2 26.3.1", "known_error": "In our tests on 28 metals, its plasma frequencies missed the measured ones by 13% in the median and were mostly too high, most of all in the magnets Fe and FeSn, at 1.7 and 2.6 times the measured."}, "notes": ["BoltzTraP2 interpolated the bands from 180 irreducible k-points. The sums over the Fermi surface are at 300 K, without spin–orbit coupling. The plasma frequency is Drude's, unscreened. All electrons are taken to have one mean free path λ, which isn't calculated. Correlations that make electrons heavier are left out.", "These are the figures of the magnetic order that is given, and can change much with that order.", "The remaining notes are on the crystal's structure and ground state.", "A real form can lie above another if it is made at high pressure or temperature. DFT can also misrank two forms, as r²SCAN puts rutile above anatase, and hcp Co above bcc.", "Without a U, r²SCAN+rVV10 can turn an insulating sulfide or selenide with moments into a metal, as r²SCAN did GaV₄S₈ in our tests, though most such metals had no gap in HSE06 either.", "r²SCAN+rVV10 can give a metal moments that are too large, or that the real one lacks, and can choose the wrong order."], "caution": "The crystal's structure or ground state is in some doubt; see the notes after the results.", "values": {"plasma_frequency_eV": 2.32, "rms_fermi_velocity_1e5_m_per_s": 3.71, "resistivity_times_mean_free_path_1e-16_ohm_m2": 35.0, "lowest_plasma_frequency_eV": 1.31, "highest_plasma_frequency_eV": 2.68, "resistivity_times_mean_free_path_along_best_axis_1e-16_ohm_m2": 26.1, "resistivity_times_mean_free_path_along_worst_axis_1e-16_ohm_m2": 110, "spin_polarisation_of_current_percent": 100}, "structure": {"cell": {"a": 3.929, "c": 14.347}, "sites": [["Rb", "2a", 0, 0, 0], ["Mn", "2c", 0, 0.5, 0.25], ["Se", "4e", 0, 0, 0.3516]], "relaxed_in": "r²SCAN+rVV10", "starting_structure": "a calculated one from the Materials Project"}, "ground_state": {"method": "r²SCAN+rVV10", "program": "dft", "energy_above_hull_meV_per_atom": 130, "magnetic_order": "ferromagnetic"}, "notes_on_the_results": {"notes": ["The plasma frequency is 2.68 eV in the ab plane and 1.31 along c, with a root mean square of 2.32.", "The resistivity times λ is 26.1 × 10⁻¹⁶ Ω m² in the ab plane and 110 along c, with a harmonic mean of 35.0.", "The mean plasma frequency is 2.32 eV for the majority spin and 0.00 eV for the minority spin, which add in squares. In these sums the two spins have 0.41 and 0.00 states per eV and atom. With one relaxation time, the current's spin polarisation is 100%, in favour of the majority spin.", "The remaining notes are on the crystal's structure and ground state.", "Another structure of this formula, one built by analogy with a form of RbFeSe₂, in space group C2/c, lies 46 meV per atom below the crystal.", "The Mn ions lie on a symmetry axis and, by a rough count from the net moment, may have their d level partly filled, and no run started from a Jahn–Teller distortion that alternates from ion to ion. So r²SCAN+rVV10 could have missed a gap that needs such a distortion, or an order of the orbitals or charges."]}, "run_times": {"this_property": ["r²SCAN+rVV10 single point with band energies, 3 runs (4 atoms, 2,304 k-points, spin-polarised): from 20 s (bands at 87 k-points) to 31 s (bands at 320 k-points) on 16 vCPUs (AMD EPYC), summing to 75 s.", "BoltzTraP2, band interpolation and Boltzmann transport, 2 runs (4 atoms, 4 bands): 3 s (87 irreducible k-points) and 3 s (180 irreducible k-points) on 4 vCPUs (AMD EPYC).", "Together these used 20 vCPU-minutes."]}}